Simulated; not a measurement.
{"formula": "CaAg2F8", "space_group": "I422", "property": "lattice thermal conductivity", "of": {"temperature_K": 300}, "method": {"name": "the phonons' Boltzmann equation with three-phonon, four-phonon and isotope scattering, and wave-like tunnelling between branches, on forces from r²SCAN", "program": "The DFT code, phono3py 4.13 and FourPhonon 1.3, with our own scripts for the force constants", "known_error": "In our test of r²SCAN near 300 K on 7 crystals with such strongly damped phonons, it was typically a factor of 1.4 from the measured value, and mostly too low."}, "notes": ["The crystal is taken as perfectly ordered, and any mixing of its elements on one kind of site, as in a solid solution, would usually lower the conductivity, and greatly if their masses differ widely.", "The conductivity is a mean over directions, for the perfect lattice as it is at 0 K, whether or not that survives to this temperature.", "The force constants were fitted to the forces in 126 randomly displaced supercells, with Born charges found by perturbation theory with r²SCAN.", "The strongest bonds set the cubic forces' share, which says little of a loosely held atom.", "The carriers' medians are weighted by the heat that each mode carries, and that of the free path needn't be the product of the other two. These medians follow whichever modes still carry the heat, so more scattering can raise them.", "Branches are counted from the lowest at each wavevector.", "The phonons' mesh has 810 wavevectors, and a listed mode's share of the heat is that of all its equivalent wavevectors together. The modes nearest Γ also stand for the longer waves that the mesh misses, so their shares, and those of the lowest frequencies, depend on the mesh. The four-phonon rates are sampled at random, so the lifetime and share of a mode that is scattered mostly that way can be far off.", "Tunnelling between branches is in the conductivity, and is left out of the shares of the heat and of the medians.", "Wavevectors q are in the reciprocal axes of the conventional cell.", "The remaining notes are on the crystal's structure and ground state.", "In our tests on oxides and fluorides of Cu or Ag that is beyond divalent, the gap in r²SCAN was typically 45 to 65% narrower than HSE06's, which may itself be too wide."], "caution": "Some of these results are doubtful; see the notes after them.", "values": {"conductivity_W_per_m_K": 1.5, "conductivity_by_axis_W_per_m_K": {"a": 1.4, "b": 1.4, "c": 1.7}, "isotopically_pure_conductivity_W_per_m_K": 1.5, "conductivity_in_100_nm_grains_W_per_m_K": 1.3, "conductivity_by_axis_within_one_100_nm_grain_W_per_m_K": {"a": 1.2, "b": 1.2, "c": 1.4}, "frequency_below_which_heat_is_carried_in_100_nm_grains_cm-1": {"50%": 46, "90%": 171}, "percent_of_heat_by_the_lowest_three_branches_in_100_nm_grains": 70, "lattice_thermal_diffusivity_mm2_per_s": 0.62, "isochoric_heat_capacity_MJ_per_m3_K": 2.41, "heat_carriers": {"median_free_path_nm": 13, "median_speed_km_per_s": 1.9, "median_lifetime_ps": 6.3, "percent_of_heat_capacity_that_carries_half_the_heat": 0.85}, "frequency_below_which_heat_is_carried_cm-1": {"50%": 38, "90%": 145}, "percent_of_heat_by_frequency_cm-1": {"0 to 25": 25, "25 to 50": 40, "50 to 75": 17, "75 to 100": 5, "100 to 125": 2, "125 to 150": 3, "150 to 175": 2, "175 to 200": 2, "200 to 225": 1, "225 to 250": 1, "over 250": 4}, "percent_of_heat_by_branch": {"1": 27, "2": 28, "3": 21, "4": 5, "5": 2, "6": 2, "7 to 33": 14}, "modes_that_carry_the_most_heat": [{"branch": 3, "at": "q = (1/9, 0, 0)", "equivalent_wavevectors": 4, "frequency_cm-1": 23, "speed_km_per_s": 3.2, "lifetime_ps": 23, "percent_of_heat": 4.6}, {"branch": 3, "at": "q = (0, 0, 1/5)", "equivalent_wavevectors": 2, "frequency_cm-1": 27, "speed_km_per_s": 4.1, "lifetime_ps": 27, "percent_of_heat": 4.1}, {"branch": 1, "at": "q = (1/9, 0, 0)", "equivalent_wavevectors": 4, "frequency_cm-1": 14, "speed_km_per_s": 2.2, "lifetime_ps": 38, "percent_of_heat": 3.6}, {"branch": 3, "at": "q = (1/9, 0, 1/5)", "equivalent_wavevectors": 8, "frequency_cm-1": 35, "speed_km_per_s": 3.6, "lifetime_ps": 7.5, "percent_of_heat": 3.2}, {"branch": 2, "at": "q = (1/9, 0, 1/5)", "equivalent_wavevectors": 8, "frequency_cm-1": 21, "speed_km_per_s": 2.2, "lifetime_ps": 19, "percent_of_heat": 3.0}, {"branch": 1, "at": "q = (1/9, 0, 1/5)", "equivalent_wavevectors": 8, "frequency_cm-1": 18, "speed_km_per_s": 1.9, "lifetime_ps": 20, "percent_of_heat": 2.5}, {"branch": 2, "at": "q = (1/9, 0, 0)", "equivalent_wavevectors": 4, "frequency_cm-1": 16, "speed_km_per_s": 2.4, "lifetime_ps": 22, "percent_of_heat": 2.5}, {"branch": 2, "at": "q = (1/9, 1/9, 1/5)", "equivalent_wavevectors": 8, "frequency_cm-1": 25, "speed_km_per_s": 2.1, "lifetime_ps": 18, "percent_of_heat": 2.4}], "heat_capacity_weighted_anharmonic_linewidth_percent_of_frequency": 4.3, "that_linewidth_without_four_phonon_scattering_percent": 2.8, "cubic_forces_at_classical_thermal_displacements_percent_of_harmonic": 18, "four_phonon_percent_of_heat_carrying_phonons_scattering": 26, "tunnelling_percent_of_conductivity": 18}, "structure": {"cell": {"a": 5.5, "c": 10.569}, "sites": [["Ag", "4d", 0, 0.5, 0.25], ["Ca", "2a", 0, 0, 0], ["F", "16k", 0.1873, 0.3293, 0.6243]], "relaxed_in": "r²SCAN", "starting_structure": "a calculated one from the Open Quantum Materials Database"}, "ground_state": {"method": "r²SCAN", "program": "dft", "energy_above_hull_meV_per_atom": 6, "magnetic_order": "none"}, "notes_on_the_results": {"notes": ["The conductivity would be 40% higher without four-phonon scattering, and unchanged in the relaxation-time approximation.", "Our own correction for the longest sound waves, which phono3py's mesh samples poorly, gives 12% of the conductivity.", "The grains' walls are taken to scatter every phonon. The conductivity in grains includes 0.28 W/(m K) of tunnelling, which was calculated again with the walls' scattering added to the modes' widths. The values by axis within one grain include tunnelling.", "Tunnelling isn't calculated again for the mean values without four-phonon scattering and with one isotope of each element, but is held at 0.28 W/(m K).", "By the fitted force constants, the lowest optical mode at Γ is 48 cm⁻¹, moving the atoms mostly along c, with 50% of its kinetic energy on Ag and 50% on F; and the lowest mode of the waves that double the cell, at the zone-boundary point q = (0, 0, 1), is 43 cm⁻¹, with 75% of its kinetic energy on F and 18% on Ag. A mode can be low because its atoms are heavy, so these shares needn't show which atom is held most loosely.", "At 300 K its phonons are strongly damped. Heat then also shifts their frequencies, which is left out, and can change the value by a third or more.", "A separate calculation of its harmonic spectrum, by frozen waves, found no imaginary mode at its own wavevectors.", "The remaining notes are on the crystal's structure and ground state.", "The crystal lies 6 meV per atom above another structure of this formula, one built by analogy with a form of HgAu₂F₈, in space group P4/mcc."]}, "run_times": {"this_property": ["Drawing of randomly displaced supercells: 2 s on 4 vCPUs (Intel Xeon).", "r²SCAN single point, 96 runs: from 6 s (55 atoms, 9 k-points) to 38 s (55 atoms, 12 k-points) on 16 vCPUs, summing to 21 min.", "r²SCAN single point, 34 runs: from 22 s (33 atoms, 12 k-points) to 51 s (33 atoms, 18 k-points) on 4 vCPUs (Intel Xeon), summing to 19 min.", "r²SCAN DFPT permittivity and Born charges with their ground state (11 atoms, 5×5×5 k-mesh, further k-points of its own for the field's response): 8 s on 16 vCPUs (AMD EPYC).", "phono3py and FourPhonon, phonon Boltzmann transport with three-phonon scattering and randomly sampled four-phonon processes, after a fit of force constants to given forces (11 atoms, 810 three-phonon q-points): 3.5 min on 16 vCPUs (Intel Xeon).", "Together these used 7.9 vCPU-hours."]}}